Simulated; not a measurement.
{"formula": "MgHfN2", "space_group": "I4_1/amd", "property": "electronic permittivity and Born charges", "method": {"name": "HSE06 perturbation theory, with the ions held, on the structure from r²SCAN", "program": "dft", "known_error": "In our tests of HSE06 on 19 crystals without moments, the electronic permittivity was typically 2% from the measured one, and at worst 35% too low."}, "notes": ["The indices and the reflectance, at normal incidence, hold well below the gap and above the vibrations, and the polarisability is by Clausius and Mossotti's relation. A single permittivity is a mean over directions, and the single index and the reflectance follow from the mean electronic permittivity. The principal indices are listed lowest first, and the birefringence is their spread.", "Tensors have x along a and y in the plane of a and b, and a Born tensor is that of the atom at its site's listed position, with a row for each direction of the field.", "The structure's stability wasn't tested in HSE06.", "The values leave out spin–orbit coupling.", "The remaining notes are on the crystal's structure and ground state.", "The gap in r²SCAN is typically 20 to 30% too narrow, by our tests."], "caution": "Some of these results are doubtful; see the notes after them.", "values": {"electronic_permittivity": 6.93, "refractive_index": 2.63, "principal_refractive_indices": [2.587, 2.655, 2.655], "birefringence": 0.068, "reflectance_below_the_gap": 0.202, "electronic_polarisability_Å3_per_formula_unit": 7.07, "electronic_permittivity_tensor": [[7.05, 0, 0], [0, 7.05, 0], [0, 0, 6.69]], "born_charges_e": [{"site": "Mg", "mean": 2.01, "tensor": [[1.9, 0, 0], [0, 1.9, 0], [0, 0, 2.22]]}, {"site": "Hf", "mean": 5.48, "tensor": [[5.76, 0, 0], [0, 5.76, 0], [0, 0, 4.94]]}, {"site": "N", "mean": -3.75, "tensor": [[-5.05, 0, 0], [0, -2.61, 0], [0, 0, -3.58]]}]}, "structure": {"origin_choice": 2, "cell": {"a": 4.418, "c": 9.143}, "sites": [["Mg", "4a", 0, 0.75, 0.125], ["Hf", "4b", 0, 0.25, 0.375], ["N", "8e", 0, 0.25, 0.1353]], "relaxed_in": "r²SCAN", "starting_structure": "a calculated one from the Open Quantum Materials Database"}, "ground_state": {"method": "r²SCAN", "program": "dft", "energy_above_hull_meV_per_atom": 0, "magnetic_order": "none"}, "notes_on_the_results": {"notes": ["Where the gap without exact exchange is narrow or closed, as it is here, HSE06's electronic permittivity can be far off."]}, "run_times": {"this_property": ["HSE06 single point (8 atoms, 5×5×5 k-mesh): 13 s on 16 vCPUs (AMD EPYC).", "HSE06 DFPT permittivity and Born charges with their ground state (8 atoms, 5×5×5 k-mesh, 6×6×6 k-mesh for the field's response in a reduced basis, 3×3×3 k-mesh for the exact exchange in that response): 2.7 min on 16 vCPUs (AMD EPYC).", "Together these used 47 vCPU-minutes."]}}